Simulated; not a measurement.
{"conductor": "MoSi2 (C11b)", "boundary": "(112)[1-10] symmetric tilt boundary", "disorientation_deg": 60, "guest": "Ni in place of Mo", "series": ["The resistance that guests add to the (112)[1-10] symmetric tilt boundary of MoSi2 (C11b)", "The resistance that Ni adds to conductors' grain boundaries"], "method": "Landauer transmission at zero bias between two semi-infinite perfect crystals, from plane-wave PAW DFT in our DFT code, in r²SCAN, PBEsol and LAK (the meta-GGA of Lebeda, Aschebrock and Kümmel), all on one structure. The junction's potential comes from a slab of 107 atoms, with about 25 Å or more of each crystal, k-points that span 38 Å or more, a Gaussian smearing of 0.1 eV and no search for lower electronic states. The program then solved that slab again with Fermi–Dirac occupations at 300 K, on k-points that it chose for an error of 1% in the resistance (676 inequivalent ones in r²SCAN, where the table of runs counts the first run's). Each crystal's potential comes from a bulk run of its own. The plane waves fade out smoothly around 480 eV in r²SCAN, 360 eV in PBEsol and 570 eV in LAK. The conductance per area, G, is averaged over the electrons' energies at 300 K, with the atoms at rest, and is summed over 1,418 inequivalent k-points in r²SCAN, which the program refined. With G₁ and G₂ the perfect crystals' ballistic conductances, the specific resistance is 1/G − (1/G₁ + 1/G₂)/2, a formula that takes the arriving electrons' directions to be randomised. 1 fΩ m² is 10⁻¹⁵ Ω m². Those sizes and methods are of the cell with 4.89 guests per nm². The clean boundary has the same cutoffs, in its own repeat.", "structure_found_by": "The clean boundary is flat, ordered and at 0 K. 1,605 trials on interatomic potentials, ranked by the learned potential PET-MAD, proposed its forms, at the crystal's own composition. r²SCAN relaxed the best in a periodic bicrystal, whose boundaries are about 14 Å apart, and this is the lowest that ended soundly, or the simplest that ties with it. It was then set between two perfect crystals at r²SCAN's lattice, which were held at the offset of that bicrystal's grains, and r²SCAN relaxed the 21 Å between them again, in a slab with about 7 Å or more of each. At 1.22 guests per nm², a learned potential proposed the guest's sites, r²SCAN relaxed 2 of them, and the lowest sound one was taken. Each denser cell starts from that site in a smaller repeat, with no new search, so it needn't be the lowest form at its coverage, and whether it would form wasn't calculated. Every cell was relaxed as a bicrystal with guests at one of its two boundaries, whose grains could part and slide, and then between perfect crystals as the clean one was. The guests are an ordered array, and not a random one. The dilute guest had no moment over 0.1 μB, so no cell has spin.", "tests": "On 15 ordered grain boundaries in 11 conductors, 25 Å of each crystal in the slab changed the resistance by at most 0.5%. Relaxing a region about 10 Å thicker around each of those boundaries changed its resistance by at most 2%. As a second code, SIESTA with TBtrans repeated 200 of our smaller ordered boundaries in PBEsol, on the same structures and by the same formula. Of those, 95 had a guest, and 183 were drawn at random. It gave no result on 2 more. Our DFT code's whole resistance differed from SIESTA's by a median 1.3%, and by at most 20%. In seven null tests, in which the guest was the host's own atom in a shaken supercell, the resistance came within 1.5% of the clean boundary's, and our margin for a real change is twice that. Without the refined run, what the guests add in the main method moved by a median 0.2% of the clean boundary's resistance, and by at most 3%, in 51 cells of 19 cases. A null test at copper's coherent twin was then 3.6% off, so without that run the margin is 7% at a boundary that reflects under a tenth. None of those 51 cells was of this crystal.", "lab_check": "We found no usable measurement of what a known amount of an impurity adds to a boundary's resistance. On elemental metals' clean boundaries this method missed its lab check, as in earlier studies, since real polycrystals resisted up to several times as much.", "the_dilute_site": {"about": "In r²SCAN, PBEsol and RPBE, on r²SCAN's structures, scaled to each method's lattice, at a fixed length and at 0 K. A negative energy favours the boundary over the guest's lowest such site in the bulk. That form was also relaxed in a larger cell, of 432 sites, and these energies count from there. In 20 tests, twice the area moved such an energy by about 0.04 eV on average (3 to 6% of the mean size), and by 0.2 eV at most. The lab check above isn't of these energies.", "sort": "in place of Mo", "distance_from_the_boundary's_plane_A": 2.44, "segregation_energy_eV": {"r²SCAN": -0.78, "PBEsol": -0.66, "RPBE": -0.6}}, "by_coverage": [{"guests_per_nm2": 1.22, "guests'_spacing_along_their_rows_and_between_those_A": [9.1, 9.1], "doubts": ["Some of these results are doubtful; see the notes after them."], "results": {"r²SCAN": {"specific_resistance_fOhm_m2": 17.4, "conductance_per_fOhm_m2": 0.03978, "perfect_crystal's_ballistic_conductance_per_fOhm_m2": 0.13, "percent_of_channels_reflected": 69.4, "program's_estimate_of_the_k_sum's_error_in_the_conductance_percent": 1.0}, "PBEsol": {"specific_resistance_fOhm_m2": 14.4, "conductance_per_fOhm_m2": 0.04682, "perfect_crystal's_ballistic_conductance_per_fOhm_m2": 0.144, "percent_of_channels_reflected": 67.6, "program's_estimate_of_the_k_sum's_error_in_the_conductance_percent": 0.9}, "LAK": {"specific_resistance_fOhm_m2": 21.4, "conductance_per_fOhm_m2": 0.03338, "perfect_crystal's_ballistic_conductance_per_fOhm_m2": 0.116, "percent_of_channels_reflected": 71.3, "program's_estimate_of_the_k_sum's_error_in_the_conductance_percent": 0.9}}, "clean_boundary's_specific_resistance_fOhm_m2": {"r²SCAN": 14.8, "PBEsol": 13.7, "LAK": 16.4}, "added_resistance_fOhm_m2": {"r²SCAN": 2.6, "PBEsol": 0.7, "LAK": 5.0}, "added_as_percent_of_the_clean": {"r²SCAN": 17, "PBEsol": 5, "LAK": 30}, "agreement": "All 3 methods with a value have it raise the resistance, by 5% to 30%.", "in_r²SCAN": {"guest's_neighbours_within_1.25_times_its_shortest_bonds_A": {"Si": [2.37, 2.41, 2.42, 2.48, 2.59, 2.59, 2.66, 2.67, 2.67], "Mo": [2.97, 2.97]}, "widening_over_the_clean_boundary_A": -0.01, "grains'_slide_from_the_start_A": 0.02, "largest_change_in_a_distance_under_3.5_A_from_the_start_A": 0.01, "guest's_Bader_charge_e": -0.3}, "notes_on_the_results": {"doubts": ["The methods differ by more than twofold on what the guest adds, so its size is unsettled.", "In r²SCAN and PBEsol and LAK this cell or the clean one lacks the second, refined self-consistent run, so their difference is less sure.", "That matters more in this crystal. ", "In the transmission's longer slab r²SCAN leaves a force of 0.11 eV/Å on a relaxed atom.", "In r²SCAN, PBEsol and LAK: a crystal has few channels. "]}}, {"guests_per_nm2": 2.44, "guests'_spacing_along_their_rows_and_between_those_A": [6.4, 6.4], "doubts": ["Some of these results are doubtful; see the notes after them."], "results": {"r²SCAN": {"specific_resistance_fOhm_m2": 33.2, "conductance_per_fOhm_m2": 0.02445, "perfect_crystal's_ballistic_conductance_per_fOhm_m2": 0.13, "percent_of_channels_reflected": 81.2, "program's_estimate_of_the_k_sum's_error_in_the_conductance_percent": 1.0}, "PBEsol": {"specific_resistance_fOhm_m2": 28.1, "conductance_per_fOhm_m2": 0.02852, "perfect_crystal's_ballistic_conductance_per_fOhm_m2": 0.144, "percent_of_channels_reflected": 80.3, "program's_estimate_of_the_k_sum's_error_in_the_conductance_percent": 1.0}, "LAK": {"specific_resistance_fOhm_m2": 39.5, "conductance_per_fOhm_m2": 0.02081, "perfect_crystal's_ballistic_conductance_per_fOhm_m2": 0.116, "percent_of_channels_reflected": 82.1, "program's_estimate_of_the_k_sum's_error_in_the_conductance_percent": 1.0}}, "clean_boundary's_specific_resistance_fOhm_m2": {"r²SCAN": 14.8, "PBEsol": 13.7, "LAK": 16.4}, "added_resistance_fOhm_m2": {"r²SCAN": 18.4, "PBEsol": 14.4, "LAK": 23.1}, "added_as_percent_of_the_clean": {"r²SCAN": 124, "PBEsol": 105, "LAK": 141}, "agreement": "All 3 methods with a value have it raise the resistance, by 105% to 141%.", "in_r²SCAN": {"guest's_neighbours_within_1.25_times_its_shortest_bonds_A": {"Si": [2.35, 2.41, 2.42, 2.47, 2.59, 2.59, 2.67, 2.68, 2.68], "Mo": [2.97, 2.97]}, "widening_over_the_clean_boundary_A": -0.02, "grains'_slide_from_the_start_A": 0.08, "largest_change_in_a_distance_under_3.5_A_from_the_start_A": 0.12, "guest's_Bader_charge_e": -0.32}, "notes_on_the_results": {"doubts": ["In r²SCAN and PBEsol and LAK this cell or the clean one lacks the second, refined self-consistent run, so their difference is less sure.", "That matters more in this crystal. ", "In the transmission's longer slab r²SCAN leaves a force of 0.11 eV/Å on a relaxed atom.", "In r²SCAN, PBEsol and LAK: a crystal has few channels. "]}}, {"guests_per_nm2": 4.89, "guests'_spacing_along_their_rows_and_between_those_A": [4.5, 4.5], "doubts": ["Some of these results are doubtful; see the notes after them."], "results": {"r²SCAN": {"specific_resistance_fOhm_m2": 46.2, "conductance_per_fOhm_m2": 0.01855, "perfect_crystal's_ballistic_conductance_per_fOhm_m2": 0.13, "percent_of_channels_reflected": 85.7, "program's_estimate_of_the_k_sum's_error_in_the_conductance_percent": 0.8}, "PBEsol": {"specific_resistance_fOhm_m2": 42.5, "conductance_per_fOhm_m2": 0.02021, "perfect_crystal's_ballistic_conductance_per_fOhm_m2": 0.144, "percent_of_channels_reflected": 86.0, "program's_estimate_of_the_k_sum's_error_in_the_conductance_percent": 0.9}, "LAK": {"specific_resistance_fOhm_m2": 52.4, "conductance_per_fOhm_m2": 0.0164, "perfect_crystal's_ballistic_conductance_per_fOhm_m2": 0.116, "percent_of_channels_reflected": 85.9, "program's_estimate_of_the_k_sum's_error_in_the_conductance_percent": 0.9}}, "clean_boundary's_specific_resistance_fOhm_m2": {"r²SCAN": 14.8, "PBEsol": 13.6, "LAK": 16.3}, "added_resistance_fOhm_m2": {"r²SCAN": 31.5, "PBEsol": 28.9, "LAK": 36.1}, "added_as_percent_of_the_clean": {"r²SCAN": 213, "PBEsol": 213, "LAK": 221}, "agreement": "All 3 methods with a value have it raise the resistance, by 213% to 221%.", "in_r²SCAN": {"guest's_neighbours_within_1.25_times_its_shortest_bonds_A": {"Si": [2.18, 2.21, 2.33, 2.36, 2.45, 2.45, 2.72]}, "widening_over_the_clean_boundary_A": -0.2, "grains'_slide_from_the_start_A": 0.43, "largest_change_in_a_distance_under_3.5_A_from_the_start_A": 2.19, "guest's_Bader_charge_e": -0.79}, "notes_on_the_results": {"doubts": ["From its start at the searched site the grains slid by 0.4 Å, and neighbours' distances changed by up to 2.2 Å. So the boundary has changed its form, and the added resistance includes that.", "In the transmission's longer slab r²SCAN leaves a force of 0.12 eV/Å on a relaxed atom.", "In r²SCAN, PBEsol and LAK: a crystal has few channels. "]}}], "the_boundary": {"about": "In r²SCAN, for the clean boundary in the periodic bicrystal. A bond joins unlike atoms within 3.28 Å. An atom is disturbed if its neighbours lie, as a root mean square, over a tenth of the shortest bond from their places in either grain.", "lattice_constants_A": [3.202, 3.202, 7.818], "energy_J_m2": 1.623, "excess_volume_A3_per_A2": 0.39, "repeat's_area_A2": 20.5, "the_boundary's_plane_is": "a mirror", "disturbed_atoms_per_nm2": 34.2, "net_bonds_missing_per_nm2": 9.8, "shortest_distances_A": {"bicrystal": {"Mo–Mo": 3.16, "Mo–Si": 2.44, "Si–Si": 2.26}, "bulk": {"Mo–Mo": 3.2, "Mo–Si": 2.6, "Si–Si": 2.58}}}, "structure_at_4.89_guests_per_nm2": {"guest's_place_among_the_atoms_between_counted_from_0": 11, "repeat_in_the_plane_A": [[4.528, 0.0, 0.0], [0.0, 4.5174, 0.0]], "lower_crystal": {"fills_the_heights_below_A": 3.781, "vectors_A": [[0.0, 4.5174, 0.0], [-4.528, 0.0, 0.0], [2.264, 1.1347, 1.9591]], "atoms_A": [["Mo", 3.384, 3.981, 6.062], ["Si", 3.384, 1.712, 7.376], ["Si", 3.384, -0.516, 8.667]]}, "atoms_between_A": [["Mo", 1.12, 2.845, 4.105], ["Si", 3.384, 1.73, 4.744], ["Si", 1.121, 0.575, 5.413], ["Mo", 3.384, 3.981, 6.07], ["Si", 1.121, 2.866, 6.681], ["Si", 3.386, 1.716, 7.392], ["Mo", 1.12, 0.596, 8.025], ["Si", 3.381, 4.006, 8.73], ["Si", 1.109, 2.831, 9.219], ["Mo", 3.384, 1.732, 10.016], ["Si", 1.099, 0.593, 10.604], ["Ni", 1.097, 2.802, 11.428], ["Si", 3.209, 4.044, 11.499], ["Si", 3.862, 1.961, 12.7], ["Si", 1.247, 3.493, 13.494], ["Mo", 3.484, 4.416, 14.147], ["Si", 1.23, 1.033, 14.698], ["Si", 3.476, 2.152, 15.36], ["Mo", 1.217, 3.272, 16.035], ["Si", 3.475, 4.398, 16.703], ["Si", 1.212, 1.04, 17.341], ["Mo", 3.479, 2.149, 18.009], ["Si", 1.215, 3.26, 18.645], ["Si", 3.478, 4.417, 19.317], ["Mo", 1.214, 1.013, 19.96], ["Si", 3.479, 2.13, 20.604], ["Si", 1.215, 3.283, 21.275], ["Mo", 3.479, 4.398, 21.92], ["Si", 1.215, 0.995, 22.564], ["Si", 3.479, 2.147, 23.24], ["Mo", 1.215, 3.263, 23.877]], "upper_crystal": {"fills_the_heights_above_A": 24.202, "vectors_A": [[0.0, -4.5174, 0.0], [4.528, 0.0, 0.0], [-2.264, -1.1347, 1.9591]], "atoms_A": [["Mo", 3.479, -2.367, 18.002], ["Si", 3.479, -0.098, 19.315], ["Si", 3.479, 2.13, 20.606]]}}, "run_times": ["r²SCAN relaxation between two leads, in our DFT code (53 atoms): 12 s on one H200.", "r²SCAN relaxation of a bicrystal and its third vector, in our DFT code, 4 runs (84 to 168 atoms): 23 to 352 s each on 32 vCPUs (AMD EPYC, AMD EPYC 9755, Intel Xeon).", "r²SCAN relaxation between two leads, in our DFT code, 3 runs (53 to 212 atoms): 46 to 1,081 s each on 32 vCPUs (AMD EPYC, Intel Xeon).", "r²SCAN transmission in our DFT code, 3 runs (107 to 428 atoms): 142 to 806 s each on one H100.", "PBEsol transmission in our DFT code, 3 runs (107 to 428 atoms): 98 to 541 s each on one H100.", "LAK transmission in our DFT code, 2 runs (107 to 428 atoms): 1,109 to 3,338 s each on one H100.", "r²SCAN transmission in our DFT code, 2 runs (107 to 214 atoms): 369 to 2,776 s each on 32 vCPUs (AMD EPYC).", "PBEsol transmission in our DFT code, 2 runs (107 to 214 atoms): 233 to 3,041 s each on 32 vCPUs (AMD EPYC, Intel Xeon).", "LAK transmission in our DFT code, 2 runs (107 to 214 atoms): 1,507 to 4,064 s each on 32 vCPUs (AMD EPYC, Intel Xeon).", "r²SCAN relaxation of a bicrystal and its third vector, in our DFT code, 2 runs (42 atoms): 12 to 231 s each on 16 vCPUs (AMD EPYC).", "LAK transmission in our DFT code (107 atoms): 167 s on one H200."]}